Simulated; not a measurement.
{"formula": "NpIBrF", "space_group": "R3m", "property": "refractive index and optical absorption", "method": {"name": "r²SCAN+rVV10 by independent particles, moved to HSE06's gap, without excitons, local fields, phonons or spin–orbit coupling", "program": "dft", "known_error": "We have no test on magnets, and in our tests on 54 other crystals with direct gaps over 1.2 eV, it missed the refractive index measured below the gap by 3% on average."}, "notes": ["Spin–orbit coupling, which is left out, splits a partly filled f shell, and may change the gap and this spectrum markedly.", "The onsets share the error of HSE06's gap. We have no test on such magnets, and in our tests on four magnetic dioxides of actinides HSE06 missed the measured gap by 0.3 eV on average.", "The remaining notes are on the crystal's structure and ground state.", "A partly filled 5f shell has several states in r²SCAN, and a calculation can end in one that is up to 0.1 eV per atom above the lowest, with another gap and another ranking of the magnetic orders.", "The ground state's moments on neptunium are the spins alone, without the orbital moments that spin–orbit coupling brings. The real moments on neptunium, and their order, may be quite different, or they may vanish.", "r²SCAN puts the filled 5f levels of neptunium too high and the empty ones too low, so the real gap may be much wider than r²SCAN's, as it was by 1.5 to 2 eV in our tests of three dioxides.", "With spin–orbit coupling a gap in r²SCAN+rVV10 is usually too narrow, so it needn't be nearer the real one than the gap without.", "r²SCAN+rVV10 can choose the wrong magnetic order, or give one to a crystal that really has none."], "caution": "The crystal's structure or ground state is in some doubt; see the notes after the results.", "structure": {"cell": {"a": 4.187, "c": 22.161}, "sites": [["Np", "3a", 0, 0, 0], ["I", "3a", 0, 0, 0.4335], ["Br", "3a", 0, 0, 0.2473], ["F", "3a", 0, 0, 0.6672]], "relaxed_in": "r²SCAN+rVV10", "starting_structure": "a calculated one from the Alexandria database"}, "values": {"refractive_index_at_long_wavelengths": 2.01, "electronic_permittivity": 4.04, "refractive_index_at_589_nm": 2.07, "birefringence_at_long_wavelengths": 0.006, "birefringence_at_589_nm": 0.001, "abbe_number": 21, "onset_of_direct_absorption_at_1_per_μm_eV": 3.27, "onset_above_band_gap_eV": 0.02, "onset_of_direct_absorption_at_10_per_μm_eV": 3.3, "direct_absorption_at_589_nm_per_μm": 0, "efficiency_of_an_ideal_solar_cell_0.5_μm_thick_by_direct_absorption_percent": 2.3}, "ground_state": {"method": "r²SCAN+rVV10", "program": "dft", "energy_above_hull_meV_per_atom": 0, "magnetic_order": "ferromagnetic", "kind_of_order_is_decided_in_this_method": false}, "notes_on_the_results": {"notes": ["Every transition is moved up by 1.38 eV, which makes the least direct gap 3.27 eV, as in HSE06. The band gap in HSE06 is 3.24 eV, and without phonons nothing is absorbed between the two.", "The transition across r²SCAN+rVV10's least direct gap, at Γ, is weak: its Kane energy 2|p|²/m is 0.10 eV, as a mean over polarisations (0.00 across c and 0.29 along c). The first transition at that point whose mean Kane energy is 1 eV or more lies 1.98 eV higher. But absorption is strong just above that gap, so the transition across the least direct gap doesn't describe the edge.", "Up to 10 eV, the mean ε₂, smoothed by 0.1 eV, has peaks of 1.1 at 3.4 eV, 4.4 at 7.2 eV and 6.5 at 8.4 eV.", "In a magnet one shift for all transitions is crude, and those within an ion's own shell, which colour many such crystals, are missing. Local fields would lower the index and the absorption most for light polarised perpendicular to its layers. In our tests on four layered semiconductors, that index less the one within the layers was 0.2 to 0.6 too high, so a large birefringence may be half the real one, and a small one many times too small or of the wrong sign. With Np, spin–orbit coupling could lower the edge by anything from almost nothing to about 1.2 eV, and no value from this spectrum is corrected for that. If p, d or f levels of Np and I form a band edge, spin–orbit coupling mixes them, which can brighten a weak or forbidden transition, though not one that parity forbids. r²SCAN+rVV10 misplaces the f levels of Np, so the transitions from or to them are unreliable.", "The remaining notes are on the crystal's structure and ground state.", "The magnetic order is undecided, since the lowest states are too close to rank with confidence."]}, "run_times": {"this_property": ["HSE06 single point with band energies, 2 runs (4 atoms, 64 k-points, bands at 4 k-points, spin-polarised): 59 to 74 s each on 16 vCPUs (Intel Xeon).", "PBEsol+U single point, 2 runs (4 atoms, 25 k-points, spin-polarised): 5 to 11 s each on 4 vCPUs (Intel Xeon).", "PBEsol+U search for the lowest filling of the orbitals (4 atoms, 25 k-points, spin-polarised, light settings): 7 s on 4 vCPUs (Intel Xeon).", "r²SCAN+rVV10 single point with independent-particle optics, 2 runs (4 atoms, 392 k-points, spin-polarised): 86 s (1 k-point for the optics, 21 empty bands) and 5.4 min (33 empty bands, k·p interpolation between the k-points) on 4 vCPUs (Intel Xeon).", "Together these used 64 vCPU-minutes."]}}